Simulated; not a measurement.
{"formula": "Na2TlMoF6", "space_group": "P2_1/c", "property": "a calculation that gave no result", "of": {"calculation": "magnetocrystalline anisotropy", "settings": {"functional": "r2SCAN", "self-consistent": false}}, "method": {"name": "magnetocrystalline anisotropy, for the crystal as relaxed in r²SCAN+U (U = 2.7 eV on Mo)", "program": "dft"}, "notes": ["The remaining notes are on the crystal's structure and ground state.", "The gap in r²SCAN+U may be too narrow, but a U on Mo or W can also open a gap in a crystal that is really a metal.", "r²SCAN+U can choose the wrong magnetic order, or give one to a crystal that really has none."], "caution": "The crystal's structure or ground state is in some doubt; see the notes after the results.", "structure": {"cell": {"a": 5.892, "b": 6.289, "c": 10.266, "beta": 124.8}, "sites": [["Na", "4e", 0.2147, 0.0068, 0.7135], ["Tl", "2a", 0, 0, 0], ["Mo", "2d", 0.5, 0, 0.5], ["F", "4e", 0.1802, 0.1373, 0.4946], ["F", "4e", 0.1964, 0.7878, 0.3392], ["F", "4e", 0.4618, 0.1851, 0.3205]], "relaxed_in": "r²SCAN+U (U = 2.7 eV on Mo)", "starting_structure": "a calculated one from the Alexandria database"}, "ground_state": {"method": "r²SCAN+U", "program": "dft", "energy_above_hull_meV_per_atom": 46, "magnetic_order": "ferromagnetic", "kind_of_order_is_decided_in_this_method": false}, "notes_on_the_results": {"notes": ["The anisotropy is not settled, since second variation couldn't be solved, and self-consistent runs alone aren't made for an order of so low a symmetry. The finest k-mesh has 36 points, with a smearing of 0.05 eV.", "The remaining notes are on the crystal's structure and ground state.", "The crystal's relaxation moved far from the starting structure.", "The magnetic order is undecided, since the lowest states are too close to rank with confidence."]}, "run_times": {"this_calculation": ["r²SCAN single point with force-theorem magnetic anisotropy, stopped by an error (20 atoms, 36 k-points, spin-polarised): 49 s on 16 vCPUs (Intel Xeon).", "r²SCAN single point (20 atoms, 36 k-points, spin-polarised): 2.4 min on 4 vCPUs (Intel Xeon).", "pymatgen, Ewald sums of magnetic dipoles: 1 s on 4 vCPUs (AMD EPYC).", "Together these used 23 vCPU-minutes."]}}